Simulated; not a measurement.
{"material": "amorphous As₂₄Ge₁₉Sb₁₁Se₄₆", "family": "infrared chalcogenide glasses", "design": {"base": "Se", "second": "Sb", "second_percent": 11, "third": "Ge", "third_percent": 19, "fourth": "As", "fourth_percent": 24}, "nominal_atomic_percent": {"As": 24.0, "Ge": 19.0, "Sb": 11.0, "Se": 46.0}, "method": "One cell of this glass, which learned potentials quenched from the melt and DFT then relaxed. One cell's values scatter about the glass's. The melts were cooled under a load, which was chosen to bring six trial glasses near their measured densities. So fast a quench leaves more disorder than a real glass has, and the composition may really crystallise or unmix. VASP then calculated the cells in r²SCAN+rVV10 at one k-point, without spin. A cell counts as relaxed if no force is over 0.15 eV/Å. A learned potential proposes how the ions follow a strain or a field, and directions in which it slides are pinned. That can leave one cell's modulus a fifth too high. The moduli are Voigt's averages, an upper bound. Neighbours are counted within 0.4 Å of the sum of their covalent radii but not across four-membered rings, and their means are over the atoms. The mean bond length averages each kind of bond's median. The formation energy is from the elements' crystals and molecules, whose runs had their own cutoff and k-meshes, with no correction. The electrons' responses are plain r²SCAN's. The spectrum is of independent electrons on a finer mesh, with the empty bands raised by HSE06's shift. Tauc's line is fitted where α is 100,000 to 400,000 per cm. The index is at 1550 nm, from that spectrum alone. The index leaves out the defects' absorption, below the Tauc gap or under 0.25 eV in r²SCAN. A nearly gapless cell's index can be a fifth from the others'.", "check_against_measurements": {"summary": "Against measurements on chalcogenide films and glasses, this method's mean error, and its root-mean-square error in a change, were: density 3% low and 4% (32 cases, and 1 with no value); Young's modulus 14% low and 20% (32 cases); index 7% high and 11% (18 cases); dielectric constant κ 4% high and 24% (8 cases, and 2 with no value); Tauc gap 22% low and 29% (27 cases). Over amorphous materials of all sorts, they were 1% high and 2% for 50 bond lengths, and 1% high and 13% for 53 coordination numbers. Between like materials the Tauc gap did no better than predicting no change. There were too few cases to judge dielectric constant κ. No formation energy or thermal conductivity was compared.", "properties": {"density": {"bar": "met", "least_change_taken_as_resolved": "10%"}, "Young's modulus": {"bar": "missed, with an error in a change of 20%, against a bar of 13% and 44% for predicting no change", "least_change_taken_as_resolved": "22%"}, "refractive index": {"bar": "missed, with an error in a change of 11%, against a bar of 3.5% and 22% for predicting no change", "least_change_taken_as_resolved": "13%"}, "mean bond length": {"bar": "missed, with an error in a change of 2.7% among films, against a bar of 2% and 22% for predicting no change", "least_change_taken_as_resolved": "4%"}, "mean coordination number": {"bar": "missed, with an error in a change of 13% (15% among films), against a bar of 10% and 69% for predicting no change", "least_change_taken_as_resolved": "17%"}}, "failed": {"Tauc gap, between like materials": "an error in a change of 29%, against a bar of 9% and 24% for predicting no change"}}, "atoms_in_the_cell": {"As": 25, "Ge": 19, "Sb": 11, "Se": 47}, "density_g_per_cm3": 4.668, "youngs_modulus_gpa": 22.619, "mean_coordination": 2.745, "mean_bond_length_angstrom": 2.482, "formation_energy_ev_per_atom": -0.103, "static_dielectric_constant": 14.496, "refractive_index": 3.07, "tauc_gap_ev": 1.316, "bulk_modulus_gpa": 16.775, "shear_modulus_gpa": 8.869, "electronic_dielectric_constant": 8.732, "hse06_gap_between_levels_at_gamma_ev": 1.592, "failures": [], "structure_from_the_learned_potential": {"cubic_cell_side_angstrom": 14.278, "positions_angstrom": {"As": [[1.552, 9.108, 8.046], [8.425, 8.888, 2.172], [13.477, 3.916, 12.368], [3.001, 4.31, 6.98], [10.024, 5.936, 1.801], [12.217, 2.693, 1.224], [8.616, 0.266, 4.167], [0.035, 7.439, 4.354], [8.169, 1.572, 11.66], [8.312, 14.084, 9.946], [0.742, 9.438, 5.674], [6.529, 9.288, 0.661], [10.429, 13.009, 10.576], [12.507, 3.893, 3.346], [8.151, 6.681, 3.261], [2.059, 4.804, 2.957], [3.0, 2.534, 2.292], [1.302, 2.166, 0.476], [11.083, 0.36, 3.958], [10.432, 1.065, 1.673], [1.833, 1.33, 4.138], [8.384, 2.228, 2.533], [6.165, 5.672, 2.194], [3.143, 5.733, 4.994], [11.256, 2.593, 5.01]], "Ge": [[4.641, 7.914, 12.465], [5.257, 12.968, 13.274], [9.334, 0.865, 7.944], [0.394, 12.774, 8.698], [2.698, 13.154, 6.668], [13.647, 6.078, 6.282], [11.988, 0.877, 9.674], [9.865, 4.409, 12.728], [2.842, 4.611, 12.101], [3.6, 1.605, 12.307], [5.351, 9.365, 9.115], [0.783, 10.024, 13.632], [3.53, 2.281, 5.726], [8.478, 12.844, 13.952], [0.455, 3.351, 4.129], [13.242, 10.476, 11.262], [5.399, 5.0, 4.421], [5.067, 7.855, 1.968], [8.028, 3.322, 9.949]], "Sb": [[7.681, 12.093, 3.455], [7.892, 9.317, 6.766], [12.622, 10.839, 5.409], [9.226, 10.458, 10.369], [11.755, 8.421, 4.027], [5.278, 5.421, 8.061], [12.258, 10.128, 1.738], [10.327, 6.796, 8.644], [2.971, 7.8, 0.314], [12.795, 6.733, 10.265], [2.447, 10.303, 3.67]], "Se": [[3.866, 6.327, 10.83], [10.301, 9.437, 7.963], [9.217, 3.652, 4.248], [2.424, 0.232, 13.843], [7.101, 7.824, 9.233], [5.139, 0.21, 11.254], [6.907, 5.756, 6.093], [11.173, 9.351, 11.745], [13.075, 11.022, 8.941], [4.418, 3.536, 13.519], [9.673, 3.215, 8.245], [6.902, 7.66, 13.194], [10.443, 2.182, 12.316], [13.777, 0.863, 1.406], [3.791, 8.451, 7.45], [4.719, 8.976, 4.036], [14.062, 8.497, 0.876], [8.418, 5.374, 11.119], [3.796, 12.21, 4.818], [10.612, 13.268, 12.937], [8.611, 4.506, 0.454], [9.993, 8.047, 0.539], [9.501, 11.91, 1.622], [11.86, 5.679, 13.049], [7.279, 11.52, 12.455], [5.501, 2.617, 4.427], [7.634, 0.439, 6.302], [4.033, 0.653, 7.399], [0.483, 6.812, 8.3], [6.857, 0.065, 0.458], [2.174, 2.774, 10.771], [0.868, 5.526, 13.095], [14.244, 3.784, 6.432], [13.862, 11.974, 13.025], [6.53, 11.179, 8.045], [11.277, 6.019, 6.405], [13.706, 11.807, 3.25], [13.16, 4.161, 9.989], [2.631, 11.902, 8.715], [9.297, 11.15, 5.235], [4.384, 9.979, 11.189], [0.798, 8.987, 11.481], [0.008, 0.17, 10.242], [2.964, 10.433, 0.165], [5.842, 3.102, 9.108], [11.43, 14.182, 7.425], [0.357, 13.551, 6.432]]}}, "structure_relaxed_by_dft": {"cubic_cell_side_angstrom": 14.349, "positions_angstrom": {"As": [[1.724, 9.138, 8.085], [8.387, 8.834, 2.038], [13.378, 4.111, 12.351], [3.065, 4.307, 7.061], [9.965, 5.774, 1.708], [12.232, 2.889, 1.327], [8.697, 0.204, 4.132], [0.007, 7.414, 4.571], [8.276, 1.522, 11.667], [8.387, 14.077, 9.971], [0.874, 9.443, 5.705], [6.526, 9.248, 0.493], [10.543, 13.036, 10.632], [12.501, 3.963, 3.541], [8.133, 6.627, 3.179], [1.968, 4.912, 3.069], [2.938, 2.676, 2.332], [1.227, 2.319, 0.516], [11.157, 0.365, 3.907], [10.451, 1.214, 1.677], [1.787, 1.417, 4.152], [8.402, 2.27, 2.656], [6.142, 5.623, 2.14], [3.137, 5.8, 5.096], [11.286, 2.537, 5.112]], "Ge": [[4.614, 7.959, 12.314], [5.274, 13.15, 13.427], [9.452, 0.734, 7.957], [0.458, 12.385, 8.592], [2.735, 13.139, 6.492], [13.718, 6.107, 6.575], [12.201, 0.591, 9.686], [9.839, 4.457, 12.633], [2.679, 4.706, 12.096], [3.524, 1.689, 12.422], [5.447, 9.365, 8.967], [0.699, 10.25, 13.931], [3.545, 2.301, 5.729], [8.522, 12.937, 14.011], [0.407, 3.437, 4.272], [12.969, 11.331, 11.691], [5.364, 5.066, 4.411], [5.047, 7.816, 1.814], [8.117, 3.186, 9.877]], "Sb": [[7.859, 12.057, 3.395], [8.065, 9.322, 6.813], [12.878, 10.916, 5.606], [9.283, 10.512, 10.489], [11.865, 8.455, 4.348], [5.421, 5.255, 8.106], [12.408, 10.078, 1.971], [10.645, 7.253, 9.007], [2.985, 7.883, 0.105], [13.181, 7.207, 10.448], [2.386, 10.298, 3.509]], "Se": [[3.747, 6.344, 10.75], [10.439, 9.741, 8.009], [9.224, 3.615, 4.435], [2.35, 0.35, 14.001], [7.325, 7.979, 9.211], [5.118, 0.329, 11.407], [6.871, 5.879, 6.048], [11.055, 9.422, 11.915], [13.55, 10.426, 8.656], [4.213, 3.701, 13.613], [9.893, 3.043, 8.289], [6.864, 7.612, 13.101], [10.555, 2.256, 12.222], [13.786, 1.059, 1.541], [3.978, 8.26, 7.414], [4.604, 8.842, 3.9], [14.284, 8.506, 1.074], [8.332, 5.297, 10.98], [3.724, 12.315, 4.527], [10.647, 13.415, 12.99], [8.516, 4.492, 0.271], [10.097, 7.955, 0.591], [9.622, 11.904, 1.514], [11.766, 5.829, 13.071], [7.237, 11.698, 12.505], [5.509, 2.676, 4.417], [7.762, 0.329, 6.302], [4.052, 0.566, 7.286], [0.699, 6.848, 8.491], [6.959, 0.107, 0.532], [2.078, 2.79, 10.837], [0.743, 5.713, 13.087], [14.294, 3.789, 6.593], [13.638, 12.076, 14.083], [6.51, 11.192, 7.802], [11.356, 5.997, 6.895], [13.837, 11.847, 3.322], [13.056, 4.572, 10.036], [2.82, 11.811, 8.484], [9.499, 11.156, 5.12], [4.424, 10.005, 11.041], [0.649, 9.817, 11.623], [14.335, 13.845, 10.353], [3.018, 10.5, 0.207], [6.053, 2.81, 8.828], [11.475, 13.951, 7.475], [0.379, 13.504, 6.442]]}}, "run_times": ["melt and quench on a learned NEP in LAMMPS, and an anneal on PET-MAD-S 1.6, 6 runs (98 to 102 atoms): 1,556 to 1,648 s each on 4 vCPUs (AMD EPYC).", "r²SCAN+rVV10 relaxation in VASP, 6 runs (98 to 102 atoms): 429 to 1,632 s each on 16 vCPUs (AMD EPYC).", "r²SCAN response to a field in VASP, 4 runs (98 to 102 atoms): 2,471 to 4,043 s each on 16 vCPUs (AMD EPYC).", "r²SCAN+rVV10 force constants in VASP, 3 runs (98 to 102 atoms): 418 to 565 s each on 16 vCPUs (AMD EPYC, Intel Xeon).", "r²SCAN+rVV10 elastic constants in VASP, 6 runs (98 to 102 atoms): 713 to 1,601 s each on 16 vCPUs (AMD EPYC, Intel Xeon).", "HSE06 levels in VASP, 4 runs (98 to 102 atoms): 127 to 278 s each on 16 vCPUs (AMD EPYC, Intel Xeon).", "r²SCAN optical spectrum in VASP, 4 runs (98 to 102 atoms): 464 to 947 s each on 16 vCPUs (AMD EPYC, Intel Xeon).", "r²SCAN+rVV10 force constants in VASP, with no result: 281 s on 16 vCPUs (AMD EPYC)."]}